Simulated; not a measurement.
{"formula": "TaVMo14", "space_group": "Cmmm", "property": "plasma frequency and Fermi velocity", "method": {"name": "r²SCAN", "program": "The DFT code and BoltzTraP2 26.3.1", "known_error": "In our tests on 28 metals, its plasma frequencies missed the measured ones by 13% in the median and were mostly too high, most of all in the magnets Fe and FeSn, at 1.7 and 2.6 times the measured."}, "notes": ["BoltzTraP2 interpolated the bands from 2496 irreducible k-points. The sums over the Fermi surface are at 300 K, without spin–orbit coupling. The plasma frequency is Drude's, unscreened. All electrons are taken to have one mean free path λ, which isn't calculated. Correlations that make electrons heavier are left out."], "values": {"plasma_frequency_eV": 7.46, "rms_fermi_velocity_1e5_m_per_s": 8.15, "resistivity_times_mean_free_path_1e-16_ohm_m2": 7.63, "lowest_plasma_frequency_eV": 7.14, "highest_plasma_frequency_eV": 7.62, "resistivity_times_mean_free_path_along_best_axis_1e-16_ohm_m2": 7.34, "resistivity_times_mean_free_path_along_worst_axis_1e-16_ohm_m2": 8.17}, "structure": {"cell": {"a": 6.295, "b": 8.911, "c": 8.906}, "sites": [["Ta", "2a", 0, 0, 0], ["V", "2b", 0.5, 0, 0], ["Mo", "2c", 0.5, 0, 0.5], ["Mo", "2d", 0, 0, 0.5], ["Mo", "4e", 0.25, 0.25, 0], ["Mo", "4f", 0.25, 0.25, 0.5], ["Mo", "8n", 0, 0.2506, 0.2492], ["Mo", "8o", 0.2525, 0, 0.2512]], "relaxed_in": "r²SCAN", "starting_structure": "a calculated one from the Alexandria database"}, "ground_state": {"method": "r²SCAN", "program": "dft", "energy_above_hull_meV_per_atom": 7, "magnetic_order": "none"}, "notes_on_the_results": {"notes": ["The plasma frequency is 7.62 eV along a, 7.60 along b and 7.14 along c, with a root mean square of 7.46. On their own k-mesh, these sums have 0.50 states per eV and atom at the Fermi level.", "The resistivity times λ is 7.34 × 10⁻¹⁶ Ω m² along a, 7.45 along b and 8.17 along c, with a harmonic mean of 7.63."]}, "run_times": {"this_property": ["r²SCAN single point with band energies, 13 runs (16 atoms, 245 k-points): from 14 s (bands at 64 k-points) to 44 s (bands at 624 k-points) on 16 vCPUs (AMD EPYC), summing to 7.2 min.", "BoltzTraP2, band interpolation and Boltzmann transport, 5 runs (16 atoms): from 13 s (19 bands, 64 irreducible k-points) to 51 s (21 bands, 2,496 irreducible k-points) on 4 vCPUs (AMD EPYC), summing to 2.1 min.", "Together these used 2.1 vCPU-hours."]}}